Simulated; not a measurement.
{"formula": "Cu2TiSn", "space_group": "Pmmn", "property": "Mössbauer parameters", "of": {"nucleus": "119Sn"}, "method": {"name": "r²SCAN", "program": "dft", "known_error": "In our tests its isomer shifts missed 27 measured ones by 0.12 mm/s on average, and its splittings were typically a quarter off, and too large for tin(II)."}, "notes": ["The parameters are for atoms at rest. Velocities are for the γ ray of 23.87 keV. The splitting has the sign of eQVzz, for the excited level's tabulated quadrupole moment Q of −132 mb (Stone, IAEA, INDC(NDS)-0833, 2021).", "The isomer shift is against CaSnO₃ or SnO₂, from the density at the nucleus by a straight line that is fitted to the measured shifts of 27 sites. How well it ranks similar crystals hasn't been tested.", "Spin–orbit coupling is left out, which can move the gradients at and beside Sn. In our tests it moved some heavy elements' by next to nothing, and Bi's in Bi₂Se₃ by over half."], "values": {"sites": {"Sn": {"isomer_shift_mm_per_s": 1.54, "quadrupole_splitting_mm_per_s": -1.03, "Vzz_1e21_V_per_m2": 11.6, "asymmetry": 0.69, "Vzz_axis": "along c"}}}, "structure": {"origin_choice": 2, "cell": {"a": 4.198, "b": 5.538, "c": 5.397}, "sites": [["Cu", "4e", 0.25, 0.5219, 0.1663], ["Ti", "2a", 0.25, 0.25, 0.6175], ["Sn", "2b", 0.25, 0.75, 0.7376]], "relaxed_in": "r²SCAN", "starting_structure": "a calculated one from the Alexandria database"}, "ground_state": {"method": "r²SCAN", "program": "dft", "energy_above_hull_meV_per_atom": 104, "magnetic_order": "none"}, "notes_on_the_results": {"notes": ["By Löwdin's projections, Sn's valence shell holds 1.43 s and 3.54 p electrons, of which the p orbital along the axis of Vzz holds 1.12 electrons, and the two across it 1.21 each on average. These counts move charge from anions to cations, so they compare only between sites with like neighbours, and to about 0.03 electron. In our tests an imbalance of under 0.2 electron followed the gradient poorly. In a few test crystals an s electron was worth about +3.6 mm/s of shift, and a p electron −0.4."]}, "run_times": {"this_property": ["r²SCAN single point with electric field gradients, 2 runs (8 atoms): 14 s (3,080 k-points) and 40 s (1,512 k-points) on 16 vCPUs.", "r²SCAN single point (8 atoms, 756 k-points): 75 s on 4 vCPUs (Intel Xeon).", "Together these used 19 vCPU-minutes."]}}